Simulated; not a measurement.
{"formula": "CuNi3O4", "space_group": "Cmmm", "property": "dielectric response", "method": {"name": "r²SCAN+U (U = 2.4 eV on Ni) finite displacements for the vibrations and the Born charges, by forces and Berry phases, and HSE06 perturbation theory for the electronic permittivity, at 0 K, in its magnetic order and averaged over that order's domains", "program": "dft", "known_error": "In our tests of this method on magnetic insulators in which HSE06 gave a value, most of them with a U, the electronic permittivity was typically 5% from the measured one (12 crystals, whose mean errors reached 10%), and the static one typically 7% (15, many measured at room temperature, whose mean errors reached 21%)."}, "notes": ["Perturbation theory here doesn't take r²SCAN with spin, so the electronic permittivity is HSE06's, on the same structure.", "The indices and the reflectance, at normal incidence, hold well below the gap and above the vibrations, and the polarisability is by Clausius and Mossotti's relation. A single permittivity is a mean over directions, and the single index and the reflectance follow from the mean electronic permittivity. The principal indices are listed lowest first, and the birefringence is their spread.", "Tensors have x along a and y in the plane of a and b, and a Born tensor is that of the atom at its site's listed position, with a row for each direction of the field. An element's sites are numbered in the structure's order.", "The listed frequencies are harmonic, at Γ and transverse, with each degenerate set given once. Stability away from Γ wasn't calculated.", "The remaining notes are on the crystal's structure and ground state.", "r²SCAN binds monovalent Cu in oxides too weakly against divalent Cu and the metal, by about 0.1 eV for each Cu atom in our test against measurement. So it makes Cu₂O unstable against CuO and Cu, though the real one is stable.", "r²SCAN+U can choose the wrong magnetic order, or give one to a crystal that really has none."], "caution": "Some of these results are doubtful; see the notes after them.", "values": {"static_permittivity": 13.2, "electronic_permittivity": 5.39, "ionic_permittivity": 7.79, "refractive_index": 2.32, "principal_refractive_indices": [2.206, 2.36, 2.392], "birefringence": 0.186, "reflectance_below_the_gap": 0.158, "electronic_polarisability_Å3_per_formula_unit": 10.5, "static_permittivity_tensor": [[11.3, 0, 0], [0, 15.8, 0], [0, 0, 12.4]], "electronic_permittivity_tensor": [[5.57, 0, 0], [0, 4.87, 0], [0, 0, 5.72]], "born_charges_e": [{"site": "Cu", "mean": 2.16, "tensor": [[2.09, 0, 0], [0, 1.56, 0], [0, 0, 2.84]]}, {"site": "Ni1", "mean": 2.22, "tensor": [[2.42, 0, 0], [0, 2.12, 0], [0, 0, 2.12]]}, {"site": "Ni2", "mean": 2.18, "tensor": [[2.16, 0.09, 0], [-0.18, 2.19, 0], [0, 0, 2.19]]}, {"site": "O1", "mean": -2.17, "tensor": [[-2.13, 0, 0], [0, -2.01, 0], [0, 0, -2.36]]}, {"site": "O2", "mean": -2.2, "tensor": [[-2.28, 0, 0], [0, -2.02, 0], [0, 0, -2.3]]}], "infrared_active_frequencies_cm-1": [158, 158, 160, 171, 195, 224, 307, 311, 344, 418, 427, 455, 467, 473], "permittivity_that_each_adds": [0.02, 0.66, 0.02, 0.0, 0.05, 1.26, 0.07, 1.27, 0.14, 2.12, 1.83, 0.05, 0.0, 0.3], "other_optical_frequencies_cm-1": [214, 256, 318, 354, 355, 531, 541], "highest_polar_longitudinal_frequency_cm-1": 612}, "structure": {"cell": {"a": 5.825, "b": 8.785, "c": 2.901}, "sites": [["Cu", "2a", 0, 0, 0], ["Ni", "2b", 0.5, 0, 0], ["Ni", "4f", 0.25, 0.25, 0.5], ["O", "4h", 0.236, 0, 0.5], ["O", "4i", 0, 0.2718, 0]], "relaxed_in": "r²SCAN+U (U = 2.4 eV on Ni)", "starting_structure": "a calculated one from the Materials Project"}, "ground_state": {"method": "r²SCAN+U", "program": "dft", "energy_above_hull_meV_per_atom": 48, "magnetic_order": "antiferromagnetic", "kind_of_order_is_decided_in_this_method": false}, "notes_on_the_results": {"notes": ["Of the 7.79 that the ions add to the mean permittivity, 2.12 comes from the vibration at 418 cm⁻¹ (kinetic energy 78% O and 16% Ni), 1.83 from that at 427 cm⁻¹ (78% O and 15% Ni) and 1.27 from that at 311 cm⁻¹ (52% O and 43% Ni). The lowest vibration that adds 0.1 or more is at 158 cm⁻¹ (63% Cu and 29% Ni), and adds 0.66. The polar vibrations' mean frequency, weighted by what each adds and taken over inverse squares, is 290 cm⁻¹.", "The lowest optical vibration's kinetic energy is 44% Ni, 43% Cu and 13% O, and the highest one's 100% O.", "Where the gap without exact exchange is narrow or closed, as it is here, HSE06's electronic permittivity can be far off.", "The structure's symmetry forbids piezoelectricity.", "For comparison, the crystal was relaxed again and calculated wholly in PBEsol, with a U of 7 eV on Cu and 6.2 eV on Ni. Its volume there is 0.2% smaller. Its gap on the k-mesh is then 0.83 eV. That gives a mean electronic permittivity of 7.39 and a static one of 15.6, with the lowest vibration at 152 cm⁻¹. That relaxation, and any run in PBEsol with phonons or Berry phases, count in this record's times, but not in its values.", "The remaining notes are on the crystal's structure and ground state.", "The magnetic order is undecided, since the lowest states are too close to rank with confidence.", "The gap depends on the order: in r²SCAN+U and on the same k-points, another state, with a net moment of 1.0 μB per formula unit, has a gap that is 0.07 eV narrower.", "The crystal has moments on Cu, which has no U, and in our tests on such compounds the gap in r²SCAN+U was typically a third of HSE06's."]}, "run_times": {"this_property": ["r²SCAN+U finite-difference Γ-point phonons with their ground state (16 atoms, 144 k-points, spin-polarised): 4.2 min on 16 vCPUs (AMD EPYC).", "r²SCAN+U single point with Berry-phase polarisation, 15 runs (16 atoms, 7×7×7 k-mesh, spin-polarised): 18 to 80 s each on 16 vCPUs (AMD EPYC), summing to 15 min.", "HSE06 single point (16 atoms, 60 k-points, spin-polarised): 35 s on 16 vCPUs (AMD EPYC).", "HSE06 DFPT permittivity and Born charges with their ground state (16 atoms, 60 k-points, further k-points of its own for the field's response, spin-polarised): 3.8 min on 32 vCPUs (AMD EPYC).", "PBEsol+U single point, 4 runs (16 atoms, spin-polarised): from 10 s (48 k-points, light settings) to 19 s (4×4×4 k-mesh) on 4 vCPUs (AMD EPYC), summing to 56 s.", "PBEsol+U single point, 2 runs (16 atoms, spin-polarised): 15 s (384 k-points) and 16 s (245 k-points) on 16 vCPUs (AMD EPYC).", "PBEsol+U search for the lowest filling of the orbitals, 2 runs (16 atoms, 16 k-points, spin-polarised, light settings): 5 to 12 s each on 4 vCPUs (AMD EPYC).", "PBEsol+U relaxation (16 atoms, 5×5×5 k-mesh, spin-polarised, 5 steps): 19 s on 16 vCPUs (AMD EPYC).", "PBEsol+U single point with band energies, 3 runs (16 atoms, 245 k-points, spin-polarised): from 14 s (bands at 46 k-points) to 24 s (bands at 240 k-points) on 16 vCPUs (AMD EPYC), summing to 52 s.", "PBEsol+U DFPT Γ-point phonons, permittivity and Born charges with their ground state (16 atoms, 144 k-points, further k-points of its own for the field's response, spin-polarised): 3.2 min on 16 vCPUs (AMD EPYC).", "Together these used 8.7 vCPU-hours."]}}